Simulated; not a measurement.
{"formula": "BaFeO4", "space_group": "Pnma", "property": "Bader charges", "method": {"name": "r²SCAN+U (U = 2.5 eV on Fe), with Bader's analysis of the density", "program": "our DFT code", "known_error": "In our tests on over 100 crystals, our DFT code's and VASP's mean charges of an element differed by 0.01 e in the median, and by about 0.3 e at most, in perchlorates, where our DFT code's match a calculation with all the electrons."}, "notes": ["A Bader charge is not an oxidation state: in a salt it's usually smaller, and in an alloy it also counts how the atoms share the space.", "Our own script averages the atoms' charges, and gives any maximum of the density on a bond between two like atoms of a non-metal or metalloid to those atoms.", "The remaining notes are on the crystal's structure and ground state.", "In our tests on oxides, the gap in r²SCAN with a U missed measured ones by 0.5 eV on average, and was about as often too wide as too narrow.", "r²SCAN+U can choose the wrong magnetic order, or give one to a crystal that really has none."], "structure": {"cell": {"a": 9.108, "b": 5.465, "c": 7.318}, "sites": [["Ba", "4c", 0.1822, 0.25, 0.1566], ["Fe", "4c", 0.0626, 0.25, 0.6929], ["O", "4c", 0.1933, 0.25, 0.54], ["O", "4c", 0.3971, 0.25, 0.89], ["O", "8d", 0.0843, 0.0079, 0.8244]], "relaxed_in": "r²SCAN+U (U = 2.5 eV on Fe)", "starting_structure": "a calculated one from the Materials Project"}, "values": {"mean_charges_e": {"Ba": 1.7, "Fe": 1.87, "O": -0.89}, "mean_basin_volumes_Å3": {"Ba": 23.3, "Fe": 7.4, "O": 15.1}}, "ground_state": {"method": "r²SCAN+U", "program": "our DFT code", "energy_above_hull_meV_per_atom": 122, "magnetic_order": "antiferromagnetic"}, "run_times": {"this_property": ["Our DFT code, r²SCAN+U single point with Bader charges (24 atoms, 120 k-points, spin-polarised): 68 s on 16 vCPUs (Intel Xeon)."]}}